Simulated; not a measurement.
{"material": "Ge/Al₀.₄₃₇₅Ga₀.₅₆₂₅As on GaAs(110)", "family": "junctions between semiconductors of different families", "design": {"substrate": "GaAs", "face": "110", "first": "Ge", "second": "Al0.4375Ga0.5625As"}, "junction": "Ge/Al₀.₄₃₇₅Ga₀.₅₆₂₅As on GaAs(110)", "substrate": "GaAs", "face": "110", "method": "VASP. Each layer is strained to the substrate's lattice and relaxed in r²SCAN+rVV10. Its band edges are HSE06's, plus the shift that spin–orbit coupling gives the valence edge in r²SCAN. A superlattice of the two, relaxed in r²SCAN, lines them up. An alloy's conduction edge is the centre of its lowest unfolded valley. Its valence edge comes from the centre of its cell's three top levels, split again by the standard three-band formula, with its parents' calculated splitting under this strain and the cell's own strength of spin–orbit coupling.", "check_against_measurements": {"summary": "Against 14 measured junctions between families, the barrier for holes missed by 0.38 eV on average and by up to 0.75. Ten have germanium or its tin alloy as one side, six of them from one laboratory, and all ten steps came out too large in size. Only two join a III–V to a II–VI, and both came out about 0.2 eV too small. The other two, with silicon and copper chloride, came out 0.6 eV too small, and silicon-rich layers were left out of these rules after that was seen. Ten were measured on (001), where the offset depends on the interface's make-up, and all were calculated on (110). Barriers for electrons missed by 0.34 on average, their changes were no better than predicting none, and the gaps weren't scored.", "properties": {"barrier for holes": {"bar": "missed, with values 0.38 eV off on average against a bar of 0.34, though its error in a change is 0.17 where predicting no change has 0.49", "least_change_taken_as_resolved": "0.65 eV"}}, "failed": {"barrier for electrons": "an error in a change of 0.34 eV, against a bar of 0.17 and 0.33 for predicting no change"}}, "limits": "The atoms are at rest and the interfaces abrupt. Each layer is taken as coherent and uniform, whether or not it could be grown so. This method's gaps are mostly too small, by up to about 0.3 eV in cubic III–V compounds, 0.5 in cubic II–VI ones and 0.9 in ZnO, so it can close a narrow gap that is really open. Real interfaces between families mix and dope each other, which is left out. Against the centre of the top levels in cells of 256 atoms, in r²SCAN without spin–orbit coupling, an alloy's valence edge was mostly within 0.04 eV, but up to 0.12 too low in alloys of very unlike anions, whose highest, partly localised level lay up to 0.18 above it. The small cell also mixes the valleys, so the conduction edge can lie 0.3 eV above the cell's lowest level, and is then uncertain by about 0.1.", "definition": "A barrier is the step in energy that a carrier meets in passing from the first layer into the second, as the mean of the superlattice's two interfaces. For electrons it is the second layer's conduction edge less the first's, and for holes the first layer's valence edge less the second's.", "barriers_eV": {"HSE06": {"electrons": 0.334, "holes": 0.882}, "HSE06 with spin–orbit coupling": {"electrons": 0.334, "holes": 0.876}}, "alignment_as_calculated": "of type I, with both carriers in the first layer, though its smaller barrier is near enough to zero for the method's error to change the type", "first_layer": {"material": "Ge", "cell": "four atoms", "unstrained_a_by_Vegards_law_A": 5.65, "mean_strain_in_plane_percent": 0.02, "strain_along_growth_axis_percent": 0.04, "mean_tensile_stress_in_plane_GPa": -0.0, "mean_bond_lengths_A": {"Ge–Ge": 2.447}, "band_gap_eV": {"HSE06": 0.806, "HSE06 with spin–orbit coupling": 0.711}, "HSE06_valleys_above_conduction_edge_eV": {"L": [0.0, 0.0, -0.0, -0.0], "Γ": [0.08], "Δ": [0.24, 0.24, 0.24], "X": [0.44, 0.44, 0.44]}, "r2SCAN_splitting_of_top_two_valence_bands_eV": 0.002, "structure_before_relaxing": {"cell_A": [[3.996, 0.0, 0.0], [0.0, 5.651, 0.0], [0.0, 0.0, 3.995]], "symbols": ["Ge", "Ge", "Ge", "Ge"], "positions_A": [[0.0, 0.0, 0.999], [0.0, 1.413, 2.996], [1.998, 2.826, 2.996], [1.998, 4.238, 0.999]]}, "structure_after_relaxing": {"cell_A": [[3.996, 0.0, 0.0], [0.0, 5.651, 0.0], [0.0, 0.0, 3.997]], "symbols": ["Ge", "Ge", "Ge", "Ge"], "positions_A": [[0.0, 0.0, 0.999], [-0.0, 1.413, 2.998], [1.998, 2.826, 2.998], [1.998, 4.238, 0.999]]}}, "second_layer": {"material": "Al0.4375Ga0.5625As", "cell": "one special quasirandom structure of 32 atoms", "unstrained_a_by_Vegards_law_A": 5.657, "mean_strain_in_plane_percent": -0.11, "strain_along_growth_axis_percent": 0.04, "mean_tensile_stress_in_plane_GPa": -0.2, "mean_bond_lengths_A": {"Al–As": 2.448, "Ga–As": 2.448}, "band_gap_eV": {"HSE06": 2.023, "HSE06 with spin–orbit coupling": 1.921}, "HSE06_valleys_above_conduction_edge_eV": {"Γ": [0.0], "X": [0.03, 0.03, 0.02], "Δ": [0.09, 0.09, 0.08], "L": [0.17, 0.17, 0.17, 0.17]}, "splitting_of_top_two_valence_bands_from_its_parents_under_this_strain_eV": 0.009, "small_cells_own_highest_level_above_the_valence_edge_eV": -0.001, "structure_before_relaxing": {"cell_A": [[7.992, 0.0, 0.0], [0.0, 11.302, 0.0], [0.0, 0.0, 8.005]], "symbols": ["Al", "As", "Al", "As", "Ga", "As", "Ga", "As", "Al", "As", "Al", "As", "Ga", "As", "Al", "As", "Al", "As", "Ga", "As", "Ga", "As", "Ga", "As", "Ga", "As", "Al", "As", "Ga", "As", "Ga", "As"], "positions_A": [[0.0, 0.0, 1.001], [0.0, 1.413, 3.002], [1.998, 2.826, 3.002], [1.998, 4.238, 1.001], [0.0, 0.0, 5.003], [0.0, 1.413, 7.005], [1.998, 2.826, 7.005], [1.998, 4.238, 5.003], [0.0, 5.651, 1.001], [0.0, 7.064, 3.002], [1.998, 8.476, 3.002], [1.998, 9.889, 1.001], [0.0, 5.651, 5.003], [0.0, 7.064, 7.005], [1.998, 8.476, 7.005], [1.998, 9.889, 5.003], [3.996, 0.0, 1.001], [3.996, 1.413, 3.002], [5.994, 2.826, 3.002], [5.994, 4.238, 1.001], [3.996, 0.0, 5.003], [3.996, 1.413, 7.005], [5.994, 2.826, 7.005], [5.994, 4.238, 5.003], [3.996, 5.651, 1.001], [3.996, 7.064, 3.002], [5.994, 8.476, 3.002], [5.994, 9.889, 1.001], [3.996, 5.651, 5.003], [3.996, 7.064, 7.005], [5.994, 8.476, 7.005], [5.994, 9.889, 5.003]]}, "structure_after_relaxing": {"cell_A": [[7.992, 0.0, 0.0], [0.0, 11.302, 0.0], [0.0, 0.0, 8.003]], "symbols": ["Al", "As", "Al", "As", "Ga", "As", "Ga", "As", "Al", "As", "Al", "As", "Ga", "As", "Al", "As", "Al", "As", "Ga", "As", "Ga", "As", "Ga", "As", "Ga", "As", "Al", "As", "Ga", "As", "Ga", "As"], "positions_A": [[-0.002, -0.001, 1.0], [0.001, 1.414, 3.0], [2.0, 2.827, 3.003], [1.996, 4.237, 1.001], [-0.002, 0.004, 5.004], [-0.0, 1.415, 7.005], [1.999, 2.829, 7.0], [1.998, 4.239, 5.002], [-0.0, 5.651, 0.999], [0.001, 7.062, 3.001], [1.997, 8.476, 3.002], [1.998, 9.889, 1.001], [-0.001, 5.65, 5.004], [0.001, 7.064, 7.003], [1.997, 8.48, 7.002], [1.999, 9.89, 5.002], [3.997, -0.001, 1.0], [3.995, 1.412, 3.001], [5.992, 2.825, 3.004], [5.996, 4.236, 1.0], [3.997, 0.005, 5.004], [3.996, 1.413, 7.004], [5.992, 2.827, 7.0], [5.994, 4.238, 5.002], [3.998, 5.647, 0.999], [3.996, 7.063, 3.002], [5.995, 8.473, 3.001], [5.994, 9.888, 1.001], [3.997, 5.649, 5.004], [3.994, 7.064, 7.002], [5.993, 8.475, 7.001], [5.993, 9.888, 5.001]]}}, "superlattice_before_relaxing": {"cell_A": [[7.992, 0.0, 0.0], [0.0, 11.302, 0.0], [0.0, 0.0, 31.994]], "symbols": ["Ge", "Ge", "Ge", "Ge", "Ge", "Ge", "Ge", "Ge", "Ge", "Ge", "Ge", "Ge", "Ge", "Ge", "Ge", "Ge", "Ge", "Ge", "Ge", "Ge", "Ge", "Ge", "Ge", "Ge", "Ge", "Ge", "Ge", "Ge", "Ge", "Ge", "Ge", "Ge", "Ge", "Ge", "Ge", "Ge", "Ge", "Ge", "Ge", "Ge", "Ge", "Ge", "Ge", "Ge", "Ge", "Ge", "Ge", "Ge", "Ge", "Ge", "Ge", "Ge", "Ge", "Ge", "Ge", "Ge", "Ge", "Ge", "Ge", "Ge", "Ge", "Ge", "Ge", "Ge", "Al", "As", "Al", "As", "Ga", "As", "Ga", "As", "Al", "As", "Al", "As", "Ga", "As", "Al", "As", "Al", "As", "Ga", "As", "Ga", "As", "Ga", "As", "Ga", "As", "Al", "As", "Ga", "As", "Ga", "As", "Al", "As", "Al", "As", "Ga", "As", "Ga", "As", "Al", "As", "Al", "As", "Ga", "As", "Al", "As", "Al", "As", "Ga", "As", "Ga", "As", "Ga", "As", "Ga", "As", "Al", "As", "Ga", "As", "Ga", "As"], "positions_A": [[0.0, 0.0, 0.999], [0.0, 1.413, 2.998], [1.998, 2.826, 2.998], [1.998, 4.238, 0.999], [0.0, 0.0, 4.996], [0.0, 1.413, 6.994], [1.998, 2.826, 6.994], [1.998, 4.238, 4.996], [0.0, 0.0, 8.993], [0.0, 1.413, 10.991], [1.998, 2.826, 10.991], [1.998, 4.238, 8.993], [0.0, 0.0, 12.99], [0.0, 1.413, 14.988], [1.998, 2.826, 14.988], [1.998, 4.238, 12.99], [0.0, 5.651, 0.999], [0.0, 7.064, 2.998], [1.998, 8.477, 2.998], [1.998, 9.889, 0.999], [0.0, 5.651, 4.996], [0.0, 7.064, 6.994], [1.998, 8.477, 6.994], [1.998, 9.889, 4.996], [0.0, 5.651, 8.993], [0.0, 7.064, 10.991], [1.998, 8.477, 10.991], [1.998, 9.889, 8.993], [0.0, 5.651, 12.99], [0.0, 7.064, 14.988], [1.998, 8.477, 14.988], [1.998, 9.889, 12.99], [3.996, 0.0, 0.999], [3.996, 1.413, 2.998], [5.994, 2.826, 2.998], [5.994, 4.238, 0.999], [3.996, 0.0, 4.996], [3.996, 1.413, 6.994], [5.994, 2.826, 6.994], [5.994, 4.238, 4.996], [3.996, 0.0, 8.993], [3.996, 1.413, 10.991], [5.994, 2.826, 10.991], [5.994, 4.238, 8.993], [3.996, 0.0, 12.99], [3.996, 1.413, 14.988], [5.994, 2.826, 14.988], [5.994, 4.238, 12.99], [3.996, 5.651, 0.999], [3.996, 7.064, 2.998], [5.994, 8.477, 2.998], [5.994, 9.889, 0.999], [3.996, 5.651, 4.996], [3.996, 7.064, 6.994], [5.994, 8.477, 6.994], [5.994, 9.889, 4.996], [3.996, 5.651, 8.993], [3.996, 7.064, 10.991], [5.994, 8.477, 10.991], [5.994, 9.889, 8.993], [3.996, 5.651, 12.99], [3.996, 7.064, 14.988], [5.994, 8.477, 14.988], [5.994, 9.889, 12.99], [7.99, 11.301, 16.988], [0.001, 1.414, 18.987], [2.0, 2.827, 18.991], [1.996, 4.237, 16.988], [7.99, 0.004, 20.991], [7.992, 1.415, 22.992], [1.999, 2.829, 22.987], [1.998, 4.239, 20.989], [7.991, 5.651, 16.987], [0.001, 7.062, 18.988], [1.997, 8.476, 18.989], [1.998, 9.889, 16.989], [7.991, 5.65, 20.992], [0.001, 7.064, 22.991], [1.997, 8.48, 22.99], [1.999, 9.89, 20.989], [3.997, 11.301, 16.988], [3.995, 1.412, 18.988], [5.992, 2.825, 18.991], [5.996, 4.236, 16.988], [3.997, 0.005, 20.991], [3.996, 1.413, 22.992], [5.992, 2.827, 22.987], [5.994, 4.238, 20.989], [3.998, 5.647, 16.986], [3.996, 7.063, 18.99], [5.995, 8.473, 18.988], [5.994, 9.888, 16.988], [3.997, 5.649, 20.991], [3.994, 7.064, 22.989], [5.993, 8.475, 22.988], [5.993, 9.888, 20.988], [7.99, 11.301, 24.991], [0.001, 1.414, 26.99], [2.0, 2.827, 26.994], [1.996, 4.237, 24.991], [7.99, 0.004, 28.994], [7.992, 1.415, 30.996], [1.999, 2.829, 30.99], [1.998, 4.239, 28.992], [7.991, 5.651, 24.99], [0.001, 7.062, 26.992], [1.997, 8.476, 26.993], [1.998, 9.889, 24.992], [7.991, 5.65, 28.995], [0.001, 7.064, 30.994], [1.997, 8.48, 30.993], [1.999, 9.89, 28.992], [3.997, 11.301, 24.991], [3.995, 1.412, 26.991], [5.992, 2.825, 26.994], [5.996, 4.236, 24.991], [3.997, 0.005, 28.995], [3.996, 1.413, 30.995], [5.992, 2.827, 30.991], [5.994, 4.238, 28.993], [3.998, 5.647, 24.99], [3.996, 7.063, 26.993], [5.995, 8.473, 26.991], [5.994, 9.888, 24.991], [3.997, 5.649, 28.994], [3.994, 7.064, 30.993], [5.993, 8.475, 30.991], [5.993, 9.888, 28.991]]}, "superlattice_after_relaxing": {"cell_A": [[7.992, 0.0, 0.0], [0.0, 11.302, 0.0], [0.0, 0.0, 31.994]], "symbols": ["Ge", "Ge", "Ge", "Ge", "Ge", "Ge", "Ge", "Ge", "Ge", "Ge", "Ge", "Ge", "Ge", "Ge", "Ge", "Ge", "Ge", "Ge", "Ge", "Ge", "Ge", "Ge", "Ge", "Ge", "Ge", "Ge", "Ge", "Ge", "Ge", "Ge", "Ge", "Ge", "Ge", "Ge", "Ge", "Ge", "Ge", "Ge", "Ge", "Ge", "Ge", "Ge", "Ge", "Ge", "Ge", "Ge", "Ge", "Ge", "Ge", "Ge", "Ge", "Ge", "Ge", "Ge", "Ge", "Ge", "Ge", "Ge", "Ge", "Ge", "Ge", "Ge", "Ge", "Ge", "Al", "As", "Al", "As", "Ga", "As", "Ga", "As", "Al", "As", "Al", "As", "Ga", "As", "Al", "As", "Al", "As", "Ga", "As", "Ga", "As", "Ga", "As", "Ga", "As", "Al", "As", "Ga", "As", "Ga", "As", "Al", "As", "Al", "As", "Ga", "As", "Ga", "As", "Al", "As", "Al", "As", "Ga", "As", "Al", "As", "Al", "As", "Ga", "As", "Ga", "As", "Ga", "As", "Ga", "As", "Al", "As", "Ga", "As", "Ga", "As"], "positions_A": [[0.004, 0.025, 1.033], [-0.001, 1.504, 2.988], [1.998, 2.916, 3.002], [1.998, 4.266, 0.969], [-0.0, 0.08, 4.985], [-0.0, 1.492, 6.986], [1.998, 2.905, 7.0], [1.998, 4.318, 5.003], [-0.0, 0.08, 8.985], [-0.0, 1.492, 10.982], [1.997, 2.906, 11.0], [1.997, 4.318, 8.999], [-0.0, 0.097, 12.987], [-0.001, 1.44, 15.027], [1.998, 2.847, 14.941], [1.996, 4.333, 12.995], [-0.001, 5.675, 1.031], [0.002, 7.156, 2.988], [1.998, 8.574, 3.0], [1.998, 9.912, 0.959], [0.0, 5.732, 4.984], [0.0, 7.143, 6.986], [1.998, 8.557, 7.001], [1.998, 9.968, 5.004], [-0.0, 5.731, 8.985], [-0.0, 7.146, 10.98], [1.998, 8.559, 11.0], [1.998, 9.97, 8.999], [-0.0, 5.749, 12.981], [-0.001, 7.084, 15.024], [1.993, 8.497, 14.942], [1.999, 9.986, 12.995], [3.992, 0.024, 1.033], [3.997, 1.504, 2.988], [5.994, 2.917, 3.004], [5.994, 4.266, 0.969], [3.996, 0.08, 4.985], [3.996, 1.492, 6.986], [5.994, 2.906, 7.0], [5.994, 4.32, 5.003], [3.996, 0.081, 8.985], [3.996, 1.494, 10.981], [5.994, 2.907, 11.0], [5.994, 4.318, 8.999], [3.996, 0.099, 12.984], [3.996, 1.438, 15.025], [5.993, 2.848, 14.944], [5.996, 4.333, 12.996], [3.997, 5.676, 1.031], [3.994, 7.156, 2.988], [5.994, 8.567, 3.001], [5.994, 9.921, 0.97], [3.995, 5.732, 4.985], [3.995, 7.143, 6.987], [5.994, 8.556, 7.0], [5.994, 9.968, 5.002], [3.996, 5.731, 8.986], [3.995, 7.146, 10.982], [5.994, 8.559, 10.999], [5.993, 9.969, 8.998], [3.996, 5.741, 12.98], [3.996, 7.092, 15.013], [5.998, 8.497, 14.941], [5.992, 9.986, 12.994], [7.99, 11.26, 16.99], [0.003, 1.332, 19.013], [2.002, 2.74, 18.995], [2.003, 4.186, 17.007], [7.99, -0.07, 21.013], [7.992, 1.34, 23.007], [1.999, 2.755, 22.983], [1.999, 4.164, 20.985], [7.994, 5.607, 16.992], [0.001, 6.981, 19.015], [1.999, 8.385, 18.997], [1.998, 9.833, 17.011], [7.991, 5.574, 21.013], [0.002, 6.991, 23.004], [1.997, 8.406, 22.985], [1.999, 9.814, 20.986], [3.998, 11.258, 16.989], [3.995, 1.328, 19.014], [5.992, 2.739, 18.993], [5.989, 4.189, 17.007], [3.998, -0.071, 21.014], [3.995, 1.339, 23.007], [5.992, 2.752, 22.983], [5.994, 4.163, 20.987], [3.996, 5.628, 16.961], [3.996, 6.98, 19.01], [5.993, 8.383, 18.997], [5.994, 9.832, 17.011], [3.998, 5.575, 21.006], [3.993, 6.991, 22.998], [5.993, 8.401, 22.983], [5.993, 9.814, 20.986], [7.99, 11.223, 24.998], [0.002, 1.336, 26.994], [2.0, 2.748, 26.981], [1.996, 4.161, 24.984], [7.988, -0.083, 28.994], [7.993, 1.37, 30.972], [1.998, 2.804, 31.019], [1.998, 4.153, 28.974], [7.992, 5.575, 24.995], [0.0, 6.986, 26.995], [1.997, 8.396, 26.976], [1.998, 9.814, 24.983], [7.989, 5.558, 28.99], [-0.006, 7.017, 30.967], [1.998, 8.436, 30.988], [1.999, 9.807, 28.966], [3.998, 11.223, 24.998], [3.995, 1.335, 26.996], [5.992, 2.746, 26.978], [5.997, 4.162, 24.981], [4.0, -0.083, 28.995], [3.995, 1.371, 30.973], [5.994, 2.801, 31.019], [5.993, 4.148, 28.974], [3.998, 5.571, 24.992], [3.996, 6.987, 26.994], [5.994, 8.394, 26.979], [5.994, 9.812, 24.985], [3.999, 5.559, 28.987], [4.001, 7.017, 30.966], [5.994, 8.456, 31.02], [5.993, 9.802, 28.973]]}, "run_times": ["r²SCAN+rVV10 relaxation of a strained layer in VASP, 2 runs (4 to 32 atoms): 121 to 371 s each on 16 vCPUs (AMD EPYC).", "r²SCAN and HSE06 levels of a strained layer in VASP, 2 runs (4 to 32 atoms): 413 to 900 s each on 16 vCPUs (AMD EPYC).", "r²SCAN levels of a strained layer, without and with spin–orbit coupling, in VASP, 2 runs (4 to 32 atoms): 45 to 442 s each on 16 vCPUs (AMD EPYC, Intel Xeon).", "r²SCAN relaxation of the superlattice in VASP (128 atoms): 4,293 s on 60 vCPUs (AMD EPYC)."]}